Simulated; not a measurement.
{"formula": "RbY(SeO3)2", "space_group": "Pnma", "property": "phonon spectrum", "method": {"name": "harmonic phonons by finite displacements in r²SCAN", "program": "The DFT code for the forces and phonopy 4.13 for the interpolation, with our own scripts for the force constants and sums", "known_error": "In our tests of r²SCAN on insulators without moments, the highest optical frequency at Γ, without any longitudinal shift, was typically 1.3% from the measured one (91 crystals) and the entropy at 298 K 1.2% (62), with nine in ten within about 6 and 4%, but one soft polar mode was 30% too low."}, "notes": ["The force constants are from frozen waves at 8 distinct wavevectors, on a superlattice that is at least 11 Å across.", "The LO–TO splitting is from Born charges and ε∞ found by perturbation theory with r²SCAN.", "The optical frequencies at Γ are without the shift of the longitudinal modes.", "The sums over the modes are given whether or not the crystal survives to each temperature, and leave out anharmonicity and thermal expansion.", "An instability between the calculated wavevectors could be missed, as could a weak one to a uniform strain.", "The Debye temperature is that of a Debye spectrum with the same mean frequency, and can lie far from the usual one, which rests on the sound waves.", "The dispersion's lines are in the reciprocal axes of the conventional cell, and run from Γ up to the wave that doubles the primitive cell. A point with * is interpolated, which is least sure for the lowest branches, and can make a real mode imaginary. At ζ = 0 the longitudinal modes have their shift for that direction. Only the lowest and the highest modes are listed, and … stands for the rest.", "Wavevectors q are in the reciprocal axes of the conventional cell.", "The remaining notes are on the crystal's structure and ground state.", "The gap in r²SCAN is typically 20 to 30% too narrow, by our tests."], "values": {"has_imaginary_modes": false, "highest_frequency_cm-1": 885, "optical_frequencies_at_gamma_cm-1": [42, 42, 45, 47, 49, 52, 61, 61, 62, 65, 67, 77, 78, 79, 84, 85, 88, 88, 89, 91, 94, 97, 98, 102, 108, 109, 110, 111, 111, 112, 118, 119, 125, 126, 127, 128, 132, 139, 144, 147, 150, 153, 166, 168, 168, 170, 174, 178, 181, 186, 194, 199, 202, 204, 208, 218, 218, 239, 242, 243, 251, 262, 262, 263, 270, 278, 283, 288, 288, 351, 351, 358, 362, 363, 369, 376, 377, 390, 391, 392, 393, 395, 395, 400, 407, 445, 451, 458, 469, 475, 480, 480, 483, 700, 701, 705, 706, 709, 710, 717, 718, 719, 721, 722, 759, 760, 779, 787, 810, 833, 841, 844, 848, 858, 860, 861, 864], "highest_longitudinal_frequency_at_gamma_cm-1": 885, "frequencies_at_zone_boundary_cm-1": {"q = (1/2, 0, 0)": [23, 23, 25, 25, 33, 33, 48, 48, 60, 60, 62, 62, 67, 67, 78, 78, 82, 82, 83, 83, 91, 91, 92, 92, 102, 102, 102, 102, 109, 109, 112, 112, 114, 114, 118, 118, 127, 127, 131, 131, 146, 146, 152, 152, 153, 153, 167, 167, 175, 175, 179, 179, 194, 194, 202, 202, 211, 211, 214, 214, 241, 241, 246, 246, 262, 262, 273, 273, 288, 288, 288, 288, 351, 351, 360, 360, 366, 366, 377, 377, 390, 390, 393, 393, 396, 396, 404, 404, 454, 454, 472, 472, 480, 480, 483, 483, 700, 700, 706, 706, 710, 710, 718, 718, 722, 722, 759, 759, 768, 768, 802, 802, 838, 838, 849, 849, 860, 860, 863, 863], "q = (1/2, 0, 1/2)": [24, 24, 47, 47, 48, 48, 50, 50, 56, 56, 58, 58, 66, 66, 73, 73, 76, 76, 84, 84, 86, 86, 95, 95, 95, 95, 102, 102, 107, 107, 114, 114, 115, 115, 130, 130, 131, 131, 133, 133, 144, 144, 152, 152, 158, 158, 169, 169, 172, 172, 172, 172, 193, 193, 202, 202, 203, 203, 214, 214, 242, 242, 253, 253, 259, 259, 264, 264, 289, 289, 294, 294, 353, 353, 361, 361, 366, 366, 376, 376, 391, 391, 393, 393, 401, 401, 402, 402, 457, 457, 458, 458, 478, 478, 483, 483, 702, 702, 704, 704, 713, 713, 720, 720, 721, 721, 746, 746, 766, 766, 809, 809, 838, 838, 844, 844, 865, 865, 876, 876], "q = (0, 0, 1/2)": [29, 29, 41, 41, 43, 43, 54, 54, 55, 55, 62, 62, 66, 66, 74, 74, 76, 76, 80, 80, 86, 86, 94, 94, 96, 96, 101, 101, 108, 108, 115, 115, 115, 115, 128, 128, 131, 131, 135, 135, 144, 144, 153, 153, 156, 156, 167, 167, 173, 173, 175, 175, 187, 187, 202, 202, 209, 209, 214, 214, 242, 242, 257, 257, 259, 259, 261, 261, 281, 281, 303, 303, 353, 353, 361, 361, 366, 366, 376, 376, 391, 391, 393, 393, 398, 398, 406, 406, 452, 452, 460, 460, 477, 477, 483, 483, 702, 702, 704, 704, 714, 714, 719, 719, 721, 721, 746, 746, 766, 766, 810, 810, 837, 837, 845, 845, 865, 865, 878, 878], "q = (0, 1/2, 1/2)": [50, 50, 51, 51, 54, 54, 56, 56, 68, 68, 69, 69, 77, 77, 78, 78, 82, 82, 84, 84, 88, 88, 92, 92, 98, 98, 100, 100, 112, 112, 122, 122, 126, 126, 130, 130, 139, 139, 139, 139, 150, 150, 151, 151, 178, 178, 182, 182, 183, 183, 193, 193, 194, 194, 196, 196, 214, 214, 229, 229, 242, 242, 247, 247, 252, 252, 259, 259, 274, 274, 280, 280, 356, 356, 356, 356, 368, 368, 373, 373, 391, 391, 393, 393, 407, 407, 413, 413, 452, 452, 456, 456, 464, 464, 468, 468, 703, 703, 706, 706, 724, 724, 729, 729, 738, 738, 741, 741, 819, 819, 828, 828, 834, 834, 838, 838, 858, 858, 862, 862], "q = (1/2, 1/2, 1/2)": [50, 50, 50, 50, 56, 56, 56, 56, 67, 67, 67, 67, 77, 77, 77, 77, 84, 84, 84, 84, 89, 89, 89, 89, 100, 100, 100, 100, 117, 117, 117, 117, 127, 127, 127, 127, 139, 139, 139, 139, 151, 151, 151, 151, 180, 180, 180, 180, 188, 188, 188, 188, 194, 194, 194, 194, 222, 222, 222, 222, 244, 244, 244, 244, 257, 257, 257, 257, 276, 276, 276, 276, 356, 356, 356, 356, 371, 371, 371, 371, 392, 392, 392, 392, 411, 411, 411, 411, 454, 454, 454, 454, 467, 467, 467, 467, 705, 705, 705, 705, 727, 727, 727, 727, 739, 739, 739, 739, 823, 823, 823, 823, 836, 836, 836, 836, 860, 860, 860, 860], "q = (0, 1/2, 0)": [52, 52, 55, 55, 59, 59, 60, 60, 67, 67, 67, 67, 70, 70, 71, 71, 82, 82, 86, 86, 89, 89, 93, 93, 99, 99, 103, 103, 117, 117, 119, 119, 125, 125, 126, 126, 137, 137, 141, 141, 150, 150, 151, 151, 179, 179, 179, 179, 185, 185, 192, 192, 198, 198, 199, 199, 219, 219, 221, 221, 239, 239, 243, 243, 250, 250, 258, 258, 276, 276, 281, 281, 355, 355, 358, 358, 370, 370, 370, 370, 393, 393, 393, 393, 408, 408, 409, 409, 448, 448, 458, 458, 465, 465, 470, 470, 703, 703, 707, 707, 725, 725, 733, 733, 739, 739, 741, 741, 822, 822, 830, 830, 834, 834, 840, 840, 854, 854, 856, 856], "q = (1/2, 1/2, 0)": [55, 55, 55, 55, 58, 58, 58, 58, 65, 65, 65, 65, 72, 72, 72, 72, 86, 86, 86, 86, 90, 90, 90, 90, 101, 101, 101, 101, 121, 121, 121, 121, 123, 123, 123, 123, 140, 140, 140, 140, 150, 150, 150, 150, 180, 180, 180, 180, 188, 188, 188, 188, 197, 197, 197, 197, 222, 222, 222, 222, 239, 239, 239, 239, 255, 255, 255, 255, 279, 279, 279, 279, 356, 356, 356, 356, 370, 370, 370, 370, 393, 393, 393, 393, 409, 409, 409, 409, 452, 452, 452, 452, 468, 468, 468, 468, 705, 705, 705, 705, 729, 729, 729, 729, 740, 740, 740, 740, 826, 826, 826, 826, 837, 837, 837, 837, 855, 855, 855, 855]}, "dispersion_cm-1": {"(ζ, 0, 0)": {"ζ = 0": [0, 0, 0, 42, 42, 45, 47, 49, 52, 61, 61, 62, 65, 67, 78, 79, 81, "…", 849, 860, 861, 862, 864], "ζ = 1/4*": [13, 13, 15, 36, 39, 41, 48, 48, 56, 61, 61, 63, 65, 68, 78, 78, "…", 849, 860, 860, 863, 864], "ζ = 1/2": [23, 23, 25, 25, 33, 33, 48, 48, 60, 60, 62, 62, 67, 67, 78, 78, 82, 82, 83, 83, 91, 91, 92, 92, 102, 102, 102, 102, 109, 109, "…", 802, 802, 838, 838, 849, 849, 860, 860, 863, 863]}, "(0, ζ, 0)": {"ζ = 0": [0, 0, 0, 42, 42, 45, 47, 49, 52, 61, 61, 62, 65, 73, 77, 78, 79, "…", 848, 858, 860, 861, 864], "ζ = 1/4*": [29, 32, 44, 45, 47, 50, 50, 60, 63, 68, 70, 73, 75, 79, 80, "…", 843, 845, 856, 859, 859, 860], "ζ = 1/2": [52, 52, 55, 55, 59, 59, 60, 60, 67, 67, 67, 67, 70, 70, 71, 71, 82, 82, 86, 86, 89, 89, 93, 93, 99, 99, 103, 103, 117, 117, "…", 830, 830, 834, 834, 840, 840, 854, 854, 856, 856]}, "(0, 0, ζ)": {"ζ = 0": [0, 0, 0, 42, 42, 45, 47, 52, 54, 61, 61, 62, 65, 67, 77, 79, 80, "…", 849, 858, 861, 864, 885], "ζ = 1/4*": [21, 22, 24, 31, 46, 47, 49, 53, 57, 61, 64, 65, 66, 67, 71, "…", 846, 863, 863, 867, 883], "ζ = 1/2": [29, 29, 41, 41, 43, 43, 54, 54, 55, 55, 62, 62, 66, 66, 74, 74, 76, 76, 80, 80, 86, 86, 94, 94, 96, 96, 101, 101, 108, 108, "…", 810, 810, 837, 837, 845, 845, 865, 865, 878, 878]}}, "density_of_states": {"bin_width_cm-1": 50, "percent_of_modes": [4, 18, 14, 11, 7, 7, 0, 11, 3, 6, 0, 0, 0, 0, 9, 2, 6, 3]}, "mean_frequency_cm-1": 324, "mean_frequency_by_element_cm-1": {"Rb": 88, "Y": 183, "Se": 252, "O": 410}, "debye_temperature_of_the_mean_frequency_K": 621, "widest_gap_cm-1": 217, "branch_groups": [{"branches": 72, "range_cm-1": [0, 318], "kinetic_energy_percent": {"O": 44, "Se": 24, "Rb": 17, "Y": 16}}, {"branches": 8, "range_cm-1": [351, 377], "kinetic_energy_percent": {"O": 88}}, {"branches": 8, "range_cm-1": [390, 413], "kinetic_energy_percent": {"O": 84, "Se": 13}}, {"branches": 8, "range_cm-1": [445, 483], "kinetic_energy_percent": {"O": 77, "Se": 20}}, {"branches": 24, "range_cm-1": [700, 885], "kinetic_energy_percent": {"O": 85, "Se": 15}}], "zero_point_energy_meV_per_atom": 60.2, "vibrational_free_energy_meV_per_atom": {"50 K": 60, "100 K": 56, "200 K": 42, "298 K": 19, "600 K": -88, "1000 K": -286}, "vibrational_entropy_J_per_K_mol_atoms": {"50 K": 3.4, "100 K": 9.1, "200 K": 18.7, "298 K": 26.0, "600 K": 41.1, "1000 K": 53.2}, "isochoric_heat_capacity_J_per_K_mol_atoms": {"50 K": 5.8, "100 K": 11.0, "200 K": 16.6, "298 K": 19.6, "600 K": 23.1, "1000 K": 24.2}, "isochoric_specific_heat_at_298_K_J_per_g_K": 0.458, "mean_on_site_force_constant_N_per_m": {"Rb": 44, "Y": 223, "Se": 573, "O": 222}, "rms_displacement_along_one_axis_at_298_K_Å": {"Rb": 0.134, "Y": 0.103, "Se": 0.117, "O": 0.141}, "rms_displacement_along_one_axis_at_0_K_Å": {"Rb": 0.051, "Y": 0.039, "Se": 0.044, "O": 0.068}, "rms_displacement_by_axis_at_298_K_Å": {"Rb": {"a": 0.132, "b": 0.119, "c": 0.149}, "Y": {"a": 0.113, "b": 0.085, "c": 0.109}, "Se": {"a": 0.111, "b": 0.099, "c": 0.136}, "O": {"a": 0.151, "b": 0.117, "c": 0.153}}}, "structure": {"cell": {"a": 13.838, "b": 5.78, "c": 8.812}, "sites": [["Rb", "4c", 0.1265, 0.25, 0.009], ["Y", "4c", 0.399, 0.25, 0.1904], ["Se", "4c", 0.2028, 0.25, 0.4824], ["Se", "4c", 0.4379, 0.25, 0.7856], ["O", "4c", 0.3191, 0.25, 0.4172], ["O", "4c", 0.4749, 0.25, 0.9677], ["O", "8d", -0.0001, 0.5216, 0.2122], ["O", "8d", 0.205, 0.0211, 0.6029]], "relaxed_in": "r²SCAN", "starting_structure": "a measured one from the Crystallography Open Database"}, "ground_state": {"method": "r²SCAN", "program": "dft", "energy_above_hull_meV_per_atom": 0, "magnetic_order": "none"}, "notes_on_the_results": {"notes": ["The zone's boundary is listed only where a wave doubles the cell. The softest mode there has 39% of its kinetic energy on Se, 22% on O, 20% on Y and 19% on Rb."]}, "run_times": {"this_property": ["r²SCAN single point, 152 runs: from 19 s (40 atoms, 32 k-points) to 77 s (80 atoms, 16 k-points) on 16 vCPUs, summing to 1.8 h.", "r²SCAN DFPT permittivity and Born charges with their ground state (40 atoms, 12 k-points, further k-points of its own for the field's response): 2.0 min on 4 vCPUs (Intel Xeon 6975P-C).", "phonopy, phonon spectrum and thermal properties from given force constants (40 atoms): 7 s on 4 vCPUs (AMD EPYC).", "phonopy, phonon density of states from given force constants (40 atoms): 3 s on 4 vCPUs (AMD EPYC).", "phonopy, phonon dispersion from given force constants (40 atoms): 2 s on 4 vCPUs (AMD EPYC).", "Together these used 29 vCPU-hours."]}}